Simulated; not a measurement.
{"formula": "Ba2Mn2Sb2O", "space_group": "P6_3/mmc", "property": "Bader charges", "method": {"name": "r²SCAN+rVV10, with Bader's analysis of the density", "program": "our DFT code", "known_error": "In our tests on over 100 crystals, our DFT code's and VASP's mean charges of an element differed by 0.01 e in the median, and by about 0.3 e at most, in perchlorates, where our DFT code's match a calculation with all the electrons."}, "notes": ["Sites are numbered by element in the order of the structure's list, and are given only where an element's atoms differ by 0.05 e or more.", "A Bader charge is not an oxidation state: in a salt it's usually smaller, and in an alloy it also counts how the atoms share the space.", "Our own script averages the atoms' charges, and gives any maximum of the density on a bond between two like atoms of a non-metal or metalloid to those atoms.", "The values leave out spin–orbit coupling.", "The remaining notes are on the crystal's structure and ground state.", "A non-collinear magnetic order, of which none was calculated, may be lower.", "Without a U, the gap in r²SCAN+rVV10 of a compound with moments on an open d shell can be several times too narrow.", "r²SCAN+rVV10 can choose the wrong magnetic order, or give one to a crystal that really has none."], "caution": "The crystal's structure or ground state is in some doubt; see the notes after the results.", "structure": {"cell": {"a": 4.703, "c": 19.81}, "sites": [["Ba", "2a", 0, 0, 0], ["Ba", "2b", 0, 0, 0.25], ["Mn", "4f", "1/3", "2/3", 0.1506], ["Sb", "4f", "1/3", "2/3", 0.6147], ["O", "2c", "1/3", "2/3", 0.25]], "relaxed_in": "r²SCAN+rVV10", "starting_structure": "a measured one from the Crystallography Open Database"}, "values": {"mean_charges_e": {"Ba": 1.35, "Mn": 0.82, "Sb": -1.48, "O": -1.38}, "charges_of_unlike_sites_e": {"Ba1": 1.32, "Ba2": 1.38}, "mean_basin_volumes_Å3": {"Ba": 27.3, "Mn": 16.3, "Sb": 44.1, "O": 14.3}}, "ground_state": {"method": "r²SCAN+rVV10", "program": "our DFT code", "energy_above_hull_meV_per_atom": 0, "magnetic_order": "antiferromagnetic"}, "notes_on_the_results": {"notes": ["The remaining notes are on the crystal's structure and ground state.", "In its magnetic order, a distortion strains the crystal by up to 0.4% and shifts atoms by up to 0.02 Å, which is averaged out in the structure that is given."]}, "run_times": {"this_property": ["Our DFT code, r²SCAN+rVV10 single point with Bader charges (28 atoms, 48 k-points, spin-polarised): 62 s on 16 vCPUs (AMD EPYC)."]}}